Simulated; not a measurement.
{"formula": "TiN", "space_group": "Fm-3m", "property": "sound speeds, the Debye temperature, and rough estimates of the thermal conductivity", "method": {"name": "Christoffel's equation for sound, starting from the crystal as relaxed in rVV10", "program": "VASP 6.6.1", "run_in": "rVV10", "by_quantity": ["Debye temperature, longitudinal speed of sound, transverse speed of sound: rVV10, from the elastic constants"], "in_general": "The elastic constants, from strained cells in the ground state's own method, give the speeds and the Debye temperature. Cahill's model gives the conductivity of a glass, and Slack's formula a rough one for the crystal, with no scattering calculated and the anharmonicity guessed from Poisson's ratio. In our test on 51 measured crystals, with r²SCAN's elastic constants, Slack's was typically off by a factor of 2.6, either way. The ground state's own program gives the stresses. Our own scripts fit the elastic constants to them, and apply the published formulas."}, "structure": {"cell": {"a": 4.274}, "sites": [["Ti", "4a", 0, 0, 0], ["N", "4b", 0.5, 0.5, 0.5]], "relaxed_in": "rVV10", "starting_structure": "a measured one from the Crystallography Open Database"}, "values": {"longitudinal_sound_speed_of_a_polycrystal_in_km/s": 9.85, "shear_sound_speed_of_a_polycrystal_in_km/s": 5.85, "Debye_mean_of_the_sound_speeds_in_km/s": 6.46, "highest_sound_speed_in_any_direction_in_km/s": 10.32, "lowest_sound_speed_in_any_direction_in_km/s": 5.49, "acoustic_impedance_of_a_polycrystal_in_MRayl": 51.8, "Debye_temperature_from_the_elastic_constants_in_K": 900, "least_lattice_thermal_conductivity_at_300_K_by_Cahill's_model_in_W/(m_K)": 1.67, "lattice_thermal_conductivity_at_300_K_by_Slack's_formula_in_W/(m_K)": null}, "notes_on_the_results": {"notes": ["Sound, from the elastic constants by VASP's rVV10: in a polycrystal 9.85 km/s lengthwise and 5.85 in shear, from a bulk modulus of 271 GPa, a shear modulus of 180 GPa and a density of 5.26 g/cm³. Its acoustic impedance is 51.8 MRayl.", "The three waves' speeds in km/s are 10.32, 5.49 and 5.49 along a. Over all directions they range from 5.49 to 10.32.", "Debye temperature: 900 K, from a mean speed of 6.46 km/s, which is over the single crystal's directions and weights the slowest waves most.", "Cahill's model gives 1.67 W/(m K) at 300 K for the conductivity that its lattice would have as a glass, which is roughly the least that it could have.", "In rVV10 it is a metal, whose electrons carry and scatter heat, so Slack's estimate is left out."]}, "run_times": {"this_calculation": ["The learned potential PET-OMat, finite-difference Hessian to precondition DFT's relaxation, 2 runs (2 atoms): 1 s each on 4 vCPUs (AMD EPYC).", "VASP, rVV10 relaxation in a fixed cell for the elastic constants, 2 runs (2 atoms, 27×27×27 k-mesh, 1 step): 1.8 to 2.2 min each on 16 vCPUs (AMD EPYC).", "Together these used 65 vCPU-minutes."]}}